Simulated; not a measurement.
{"subject": "Segregation of Ni in place of Al to the metastable form of the coincidence interface of NiAl(110) with N-terminated wurtzite AlN(000-1)", "series": ["Guests in place of Al at the metastable form of the coincidence interface of NiAl(110) with N-terminated wurtzite AlN(000-1), in which the guest changes", "Ni in place of Al at the interfaces of NiAl (CsCl type), in which the other material or the faces that meet changes"], "method": "Plane-wave PAW r²SCAN, at a cutoff of 510 eV, with no spin–orbit coupling, zero-point energy or entropy. The periodic cell has 196 sites and one guest for every 0.93 nm² of the interface, 8.1 Å from its images. Its size is fixed, and its second interface, whose atoms are held, is 14.2 Å away across the NiAl. The learned potential PET-MAD proposed forms at the interface from 69 starts. r²SCAN relaxed 7 of those forms, mostly the likeliest to be lowest. The perfect crystal, in a cell of 128 sites, was searched likewise. A guest beside a vacancy wasn't tried, and a large one may lie lower there. Nor was it tried on the sites of the AlN or inside that, where it may lie lower. Relaxations ran to 0.015 eV/Å, looser than the program's default, on 4 k-points with a Gaussian smearing of 0.25 eV. Each energy is a single point on 26 k-points, at a smearing of 0.15 eV, with a search for lower electronic states, extrapolated to no smearing. In those the program solves a few k-points and interpolates to the rest, which isn't its default, and the search's trials take a coarser mesh. The other cells' meshes are about as dense. The other methods are such single points on r²SCAN's lowest structures, scaled to their own volume of NiAl: PBEsol (480 eV, lengths × 0.9993) and RPBE (480 eV, lengths × 1.0186). Neighbours are an element's atoms up to 1.25 times as far as its nearest. A segregation energy is a form's energy less that of the guest's lowest form in the perfect crystal, so a negative one means that the interface binds it. Whether the guest would dissolve or precipitate isn't tested.", "known_errors": "In our tests on 6 cases at interfaces, twice the area moved the lowest segregation energy by 0.04 eV on average (8% of the mean size, and at most 0.11 eV), and the change in the work of separation by 0.07 eV on average (8% of the mean size, and at most 0.18 eV). Harder searches on other potentials found a form over 0.05 eV lower, in the bulk or at the interface, in none of 20 random cases, and on the faces in 4 of 20. None of those tests had a compound wire or SiO2. ", "lab_check": "Too few measurements could be compared to pass or fail our segregation energies at interfaces. Against the only one, a loosely measured enthalpy at Al's interface with Al₂O₃, r²SCAN bound the guest too weakly, by 57% of the measured size.", "clean_interface": {"method": "r²SCAN", "surface_cells_of_wire_and_partner": [8, 11], "angle_between_their_shortest_lattice_vectors_deg": 12.4, "wire_strain_percent": 0, "partner_principal_strains_percent": [3.7, -2.7], "wire_thickness_A": 14.2, "partner_thickness_A": 10.2, "wire_atoms_in_a_full_layer": 16, "wire_atoms_added_at_the_interface": -4, "wires_outer_layers": [{"atoms": 12, "spacing_from_the_partners_first_layer_A": 1.83}], "pairs_across_the_interface": {"Al-Al": {"shortest_A": 2.63, "within_2.9_A": {"pairs_per_nm2": 5.4, "mean_A": 2.78}}, "Al-N": {"shortest_A": 1.88, "within_2.3_A": {"pairs_per_nm2": 7.5, "mean_A": 1.98}}, "Ni-Al": {"shortest_A": 2.69, "within_2.94_A": {"pairs_per_nm2": 6.5, "mean_A": 2.8}}, "Ni-N": {"shortest_A": 1.95, "within_2.34_A": {"pairs_per_nm2": 6.5, "mean_A": 2.01}}}, "work_of_separation_J_m2": 3.93, "parted_face": "The faces keep the interface's own arrangement or number of atoms, so they aren't both perfect.", "work_of_adhesion_against_a_perfect_face_J_m2": 3.37, "work_of_parting_one_layer_within_the_wire_J_m2": 3.3, "found_by": "learned potentials' searches over translations and the number of the wire's formula units, with the lowest forms relaxed in r²SCAN. The orientation and termination were chosen, and the interface was kept sharp.", "antisites": "The clean interface already has Ni near a site of the crystal's Al (0.9 Å from the plane). Sites here are named by their atoms in the clean cell. So a guest or vacancy in such an atom's place is really on the other sublattice, and its binding includes that antisite's removal, while the other element in its place restores the crystal's order."}, "doubts": ["Some of these results are doubtful; see the notes after them."], "in_the_perfect_crystal": [{"form": "in place of Al", "r²SCAN": {"site_without_the_guest": {"neighbours": "8 Ni at a mean 2.48 Å and 6 Al at a mean 2.86 Å", "Voronoi_volume_A3": 11.7}, "guest_to_neighbours_A": {"Ni": [2.49, 2.49, 2.49, 2.49, 2.5, 2.5, 2.5, 2.5], "Al": [2.8, 2.8, 2.8, 2.8, 2.81, 2.81]}, "guest_Voronoi_volume_A3": 11.7, "largest_move_of_the_host_A": 0.06, "guest_Bader_charge_e": -0.22, "guest_Hirshfeld_moment_muB": 0.0}, "PBEsol": {"guest_Hirshfeld_moment_muB": 0.0}, "RPBE": {"guest_Hirshfeld_moment_muB": 0.0}}], "at_the_interface": [{"form": "in place of Al, 2.9 Å from the plane", "such_places_per_nm2": 1.08, "r²SCAN": {"site_without_the_guest": {"neighbours": "7 Ni at a mean 2.45 Å and 6 Al at a mean 2.83 Å", "Voronoi_volume_A3": 12.2}, "guest_to_neighbours_A": {"Ni": [2.4, 2.45, 2.48, 2.49, 2.5, 2.52, 2.53], "Al": [2.44, 2.52, 2.52, 2.88, 2.92]}, "guest_Voronoi_volume_A3": 11.5, "largest_move_of_the_host_A": 0.32, "guest_Bader_charge_e": -0.72, "guest_Hirshfeld_moment_muB": 0.0, "segregation_energy_eV": -0.55}, "PBEsol": {"guest_Hirshfeld_moment_muB": 0.0}, "RPBE": {"guest_Hirshfeld_moment_muB": 0.0}}, {"form": "in place of Al, 2.9 Å from the plane", "such_places_per_nm2": 1.08, "r²SCAN": {"site_without_the_guest": {"neighbours": "7 Ni at a mean 2.47 Å and 6 Al at a mean 2.85 Å", "Voronoi_volume_A3": 12.6}, "guest_to_neighbours_A": {"Ni": [2.44, 2.5, 2.5, 2.51, 2.52, 2.54, 2.55], "Al": [2.45, 2.46, 2.61, 2.86, 2.9]}, "guest_Voronoi_volume_A3": 11.8, "largest_move_of_the_host_A": 0.39, "guest_Bader_charge_e": -0.73, "guest_Hirshfeld_moment_muB": 0.0, "segregation_energy_eV": -0.52}}, {"form": "in place of Al, 2.9 Å from the plane", "such_places_per_nm2": 1.08, "r²SCAN": {"site_without_the_guest": {"neighbours": "7 Ni at a mean 2.45 Å and 6 Al at a mean 2.87 Å", "Voronoi_volume_A3": 12.4}, "guest_to_neighbours_A": {"Ni": [2.32, 2.44, 2.47, 2.47, 2.49, 2.53, 2.56], "Al": [2.58, 2.65, 2.81, 2.84, 2.9, 2.92]}, "guest_Voronoi_volume_A3": 12.1, "largest_move_of_the_host_A": 0.16, "guest_Bader_charge_e": -0.31, "guest_Hirshfeld_moment_muB": 0.0, "segregation_energy_eV": -0.15}}, {"form": "in place of Al, 2.8 Å from the plane", "such_places_per_nm2": 1.08, "r²SCAN": {"site_without_the_guest": {"neighbours": "8 Ni at a mean 2.51 Å and 6 Al at a mean 2.88 Å", "Voronoi_volume_A3": 12.1}, "guest_to_neighbours_A": {"Al": [2.5, 2.55, 2.82, 2.84, 2.9, 2.99], "Ni": [2.55, 2.55, 2.55, 2.56, 2.56, 2.59, 2.6, 2.63]}, "guest_Voronoi_volume_A3": 12.2, "largest_move_of_the_host_A": 0.45, "guest_Bader_charge_e": -0.41, "guest_Hirshfeld_moment_muB": 0.0, "segregation_energy_eV": -0.12}}, {"form": "in place of Al, 2.9 Å from the plane (the tightest site)", "such_places_per_nm2": 1.08, "r²SCAN": {"site_without_the_guest": {"neighbours": "8 Ni at a mean 2.47 Å and 6 Al at a mean 2.88 Å", "Voronoi_volume_A3": 11.7}, "guest_to_neighbours_A": {"Ni": [2.33, 2.45, 2.45, 2.47, 2.49, 2.52, 2.52, 2.57], "Al": [2.69, 2.71, 2.76, 2.86, 2.94, 2.95]}, "guest_Voronoi_volume_A3": 11.5, "largest_move_of_the_host_A": 0.11, "guest_Bader_charge_e": -0.22, "guest_Hirshfeld_moment_muB": 0.0, "segregation_energy_eV": -0.09}}, {"form": "in place of Al, 2.8 Å from the plane", "such_places_per_nm2": 1.08, "r²SCAN": {"site_without_the_guest": {"neighbours": "8 Ni at a mean 2.49 Å and 6 Al at a mean 2.90 Å", "Voronoi_volume_A3": 12.0}, "guest_to_neighbours_A": {"Ni": [2.34, 2.45, 2.47, 2.48, 2.5, 2.56, 2.56, 2.69], "Al": [2.66, 2.73, 2.75, 2.83, 2.97, 3.06]}, "guest_Voronoi_volume_A3": 11.8, "largest_move_of_the_host_A": 0.11, "guest_Bader_charge_e": -0.25, "guest_Hirshfeld_moment_muB": 0.0, "segregation_energy_eV": -0.06}}, {"form": "in place of Al, 1.0 Å from the plane (the roomiest site)", "such_places_per_nm2": 1.08, "r²SCAN": {"site_without_the_guest": {"neighbours": "1 N at a mean 1.91 Å and 4 Ni at a mean 2.55 Å", "Voronoi_volume_A3": 16.0}, "guest_to_neighbours_A": {"N": [2.01], "Ni": [2.34, 2.61, 2.61, 2.69], "Al": [2.69, 2.78, 2.8, 2.91]}, "guest_Voronoi_volume_A3": 15.9, "largest_move_of_the_host_A": 0.09, "guest_Bader_charge_e": 0.21, "guest_Hirshfeld_moment_muB": 0.86, "segregation_energy_eV": 0.44}}], "lowest_form": {"segregation_energy_eV": {"r²SCAN": -0.55, "PBEsol": -0.51, "RPBE": -0.49}, "agreement": "The methods agree on the sign. In r²SCAN, PBEsol and RPBE the interface binds the guest. They span 0.06 eV, or 11% of the largest."}, "cohesion": {"method": "The cell is parted between its two materials by 13 Å of vacuum, with a dipole correction, and relaxed. The change in the work of separation is the guest's energy on the faces less that in its lowest form at the interface (Rice and Wang's measure), so a positive one strengthens it and a negative one embrittles it. This is ideal brittle parting, with no plasticity, and it matters only as far as the guest gathers there. r²SCAN relaxed 8 of the potential's forms on the faces. The two materials stay joined at the cell's second interface.", "lab_check": "This sort missed its lab check, of the sign of a guest's effect on adhesion. With the guest in the lowest form that counted on either face, r²SCAN (in some cases r²SCAN+rVV10) had the right sign in 12 of 13 cases where it lowers a measured adhesion, and in 6 of 11 where it raises one (3 of 11 before we found values on oxides' faces unsound, and stopped counting them). With the guest kept on the wire's face those were 9 of 13 and 9 of 11. Most of the measurements are loose, and a bare face can be far more reactive than a real one.", "doubts": ["Some of these results are doubtful; see the notes after them."], "with_the_guest_on_the_face_of_the_wire": {"form": "in place of Al, 2.0 Å beneath the outermost plane of the face of NiAl", "r²SCAN": {"site_without_the_guest": {"neighbours": "7 Ni at a mean 2.48 Å and 6 Al at a mean 2.84 Å", "Voronoi_volume_A3": 12.8}, "guest_to_neighbours_A": {"Ni": [2.44, 2.48, 2.49, 2.52, 2.53, 2.54, 2.55], "Al": [2.51, 2.54, 2.64, 2.84, 2.89, 2.93]}, "guest_Voronoi_volume_A3": 12.1, "largest_move_of_the_host_A": 0.28, "guest_Bader_charge_e": -0.46, "guest_Hirshfeld_moment_muB": 0.0, "change_in_work_function_eV": -0.05, "segregation_energy_eV": -0.32}, "PBEsol": {"guest_Hirshfeld_moment_muB": 0.0}, "RPBE": {"guest_Hirshfeld_moment_muB": 0.0}, "change_in_work_of_separation_eV_per_guest": {"r²SCAN": 0.23, "PBEsol": 0.19, "RPBE": 0.18}, "at_this_coverage": {"r²SCAN": {"J_m2": 0.04, "percent_of_the_clean_work": 1.0}}, "agreement": "The methods agree on the sign. In r²SCAN, PBEsol and RPBE it raises the work of this parting, which may not be the easiest. They span 0.05 eV, or 22% of the largest."}, "with_the_guest_on_the_face_of_the_other_material": "No form there counted, so there's no value, though that parting may be the easier one.", "notes_on_the_results": {"doubts": ["In r²SCAN, PBEsol and RPBE, on the faces, the cell without the guest is magnetic, and the guest can change its moments.", "The clean NiAl parts more easily within itself, so this isn't where the joint would break, and its own atoms may also gain by staying on the other face.", "So its faces are metastable, and the value of a guest that disturbs them is unsure by up to about 0.6 eV."]}}, "structure": {"about": "The lowest form at the interface, relaxed in r²SCAN, in Å, from the guest outwards. The interface is normal to z.", "cell": [[0.0, 8.099, 0.0], [-11.454, 0.0, 0.0], [0.189, -0.338, 24.454]], "atoms": "Ni 0.00 0.00 0.00; Ni -1.57 -0.20 1.80; Al 0.23 1.60 1.83; Ni 1.34 -2.03 -0.33; Ni -1.46 2.00 0.08; Ni -1.48 -2.00 0.00; Ni 1.26 0.06 -2.16; Ni 1.33 2.13 -0.22; Al 2.52 0.06 -0.04; Al 0.44 -1.75 1.77; Ni -1.58 0.05 -1.98; Al -0.19 -1.94 -2.13; Al -0.18 2.05 -2.07; Al -3.07 0.04 -0.01; N 0.23 1.26 3.70; Al -0.07 -4.02 -0.07; Al 2.70 -1.96 -2.26; Al 2.71 2.09 -2.17; Al -2.96 2.04 1.95; N 1.18 -1.73 3.53; Al -3.03 -1.95 -2.03; Al -0.19 0.07 -4.13; Ni 2.60 2.70 1.85; Al -3.01 2.08 -2.01; Al -3.12 -1.95 2.06; Al -0.14 -0.52 4.23; N -1.92 -1.00 3.68; Ni 3.88 0.49 1.82; Ni 4.00 -1.91 -0.26; Ni 4.03 2.10 -0.13; Ni -1.37 -3.94 1.84; Ni 4.10 0.07 -2.12; Ni 1.27 -4.00 -2.12; Ni -1.59 -3.98 -2.10; Ni 1.23 -1.96 -4.18; Al 2.71 -3.94 0.00; Ni 1.23 2.11 -4.12; Ni -1.62 -1.96 -4.13; Ni -1.61 2.11 -4.10; Ni -4.46 0.07 -2.04; Al -2.93 -3.99 -0.06; Al 2.68 0.07 -4.17; Ni -4.50 2.13 0.06; Al 2.01 1.66 4.25; Ni -4.60 -1.94 0.02; N 3.38 0.46 3.72; Al -3.01 0.07 -4.07; Ni -4.73 -0.04 1.86; Al -1.14 2.44 4.32; N -2.89 1.98 3.82; Al 2.98 -1.29 4.13; Al -3.23 0.22 4.33; Al 5.43 0.10 -0.08; N -0.82 -3.94 3.73; N 2.34 3.41 3.65; Al 0.94 -3.52 4.17; Al -2.13 -2.77 4.35; Al 4.95 -1.91 1.85; Al -0.18 -3.98 -4.13; Ni 4.12 -3.99 -2.11; Ni -4.39 -3.93 1.76; N -0.10 -0.56 6.14; N -3.89 -3.13 3.65; Al 5.42 2.30 1.90; Ni 4.17 2.08 -4.13; Ni 4.18 -1.95 -4.18; N 4.47 -2.43 3.61; N -4.95 -0.24 3.81; Al 5.57 -1.95 -2.12; Ni -4.43 -3.97 -2.04; Al 5.57 2.10 -2.07; Ni 1.27 0.07 -6.20; Ni -4.43 -1.95 -4.13; Al 2.72 -3.99 -4.16; Ni -1.60 0.07 -6.17; Ni -4.43 2.08 -4.09; Al -0.17 -1.95 -6.17; Al -3.04 -3.98 -4.11; Al -0.17 2.09 -6.14; N 1.99 1.64 6.16; Al 5.10 0.90 4.31; N -1.13 2.39 6.22; Al 5.49 -3.94 -0.08; Al -4.26 3.19 4.29; Al 0.25 1.20 6.75; N 3.01 -1.31 6.09; Al 5.58 0.07 -4.11; N -3.21 0.19 6.22; Al 2.71 -1.96 -6.17; Al 4.06 3.90 4.19; Al 2.70 2.10 -6.13; Al 1.28 -1.76 6.71; Al -1.84 -1.00 6.77; N 0.94 -3.50 6.11; Al -5.28 -1.98 4.33; Al -3.03 -1.95 -6.15; N -2.18 -2.76 6.21; N 5.45 2.69 3.75; Al -3.03 2.10 -6.14; Ni 4.14 0.07 -6.15; Ni 1.27 4.12 -6.15; Al 3.35 0.45 6.72; Ni -4.45 0.07 -6.13; Ni -1.61 4.12 -6.17; Al -2.88 1.95 6.77; Al -0.78 -3.95 6.76; Al 2.32 3.41 6.71; Al 5.58 -3.99 -4.12; N 5.11 0.91 6.20; N -4.26 3.15 6.19; Al -0.15 0.06 -8.23; N 4.07 3.88 6.12; Al 4.39 -2.48 6.72; Al -4.97 -0.26 6.77; N -5.30 -2.03 6.20; Al -3.93 -3.20 6.80; Ni 1.30 2.09 -8.13; Ni 1.29 -1.98 -8.18; Ni 4.16 4.12 -6.20; Al 5.58 -1.95 -6.16; Ni -1.60 -1.96 -8.15; Al 5.58 2.10 -6.13; Ni -1.58 2.10 -8.15; Al 2.69 0.06 -8.23; Ni -4.46 4.13 -6.19; Al -3.03 0.08 -8.19; N 0.25 1.22 8.65; N 1.28 -1.73 8.62; N -1.85 -0.99 8.66; Al 5.43 2.69 6.73; Al -0.14 4.12 -8.18; Al -0.10 -0.55 9.21; N 3.36 0.48 8.64; Ni 4.13 2.08 -8.12; N -2.89 1.97 8.67; Ni 4.14 -1.93 -8.18; Ni -4.47 -1.93 -8.15; Ni -4.48 2.11 -8.15; N -0.80 -3.92 8.67; N 2.30 3.43 8.62; Al 2.00 1.67 9.23; Al 2.74 4.12 -8.22; Al -1.12 2.41 9.23; Al -3.05 4.13 -8.22; Al 3.02 -1.28 9.21; Al -3.24 0.20 9.23; Al 5.56 0.08 -8.19; Al -2.18 -2.74 9.28; Al 0.94 -3.48 9.25; N 4.40 -2.45 8.63; N -4.98 -0.25 8.67; N -3.93 -3.18 8.68; Al -0.14 2.11 -10.12; Al -0.18 -1.96 -10.17; Ni -1.61 0.07 -10.26; Ni 1.26 0.03 -10.38; N 5.43 2.70 8.64; Al 5.09 0.94 9.24; Al -4.28 3.16 9.21; Al 2.71 2.10 -10.17; Al 2.71 -1.95 -10.20; Al -3.02 2.10 -10.11; Al 4.04 3.89 9.19; Al 5.56 4.14 -8.27; Al -3.02 -1.94 -10.19; Al -5.32 -2.00 9.25; Ni 4.10 0.08 -10.24; Ni 1.33 4.10 -10.21; Ni -1.56 4.13 -10.17; N -0.11 -0.58 11.09; Ni -4.51 0.10 -10.18; N -1.11 2.37 11.14; N 2.01 1.64 11.15; N 3.03 -1.32 11.11; N -3.24 0.18 11.13; N -2.18 -2.76 11.19; N 0.94 -3.49 11.16; Al 5.55 2.09 -10.15; Al 0.26 1.14 11.70; Al 5.59 -1.93 -10.23; Al 1.28 -1.72 11.73; Al -1.85 -0.98 11.78; Ni 4.17 4.14 -10.46; Ni -4.45 4.15 -10.35; Al -2.89 1.95 11.63; Al 3.37 0.41 11.80; N -4.28 3.12 11.10; N 5.10 0.92 11.16; N 4.04 3.86 11.09; Al 2.32 3.41 11.80; Al -0.79 -3.98 11.83; N -5.32 -2.03 11.16; Al 4.39 -2.51 11.70; Al -3.94 -3.24 11.76; Al -4.98 -0.27 11.83; Al 5.42 2.71 11.70"}, "notes_on_the_results": {"doubts": ["The clean interface is only metastable. "]}, "run_times": ["relaxations with the learned potential PET-MAD, which propose the guest's sites, 3 runs (128 to 196 atoms): 34 to 390 s each on 16 vCPUs (AMD EPYC).", "r²SCAN relaxation, 4 runs (128 to 196 atoms): 128 to 471 s each on 8 vCPUs (AMD EPYC).", "r²SCAN single point, with a search for lower electronic states, in the DFT code, 8 runs (128 to 196 atoms): 34 to 175 s each on one H200.", "PBEsol stresses of the perfect crystal, for its lattice, in the DFT code (2 atoms): 5 s on 16 vCPUs (AMD EPYC).", "PBEsol single point, with a search for lower electronic states, in the DFT code, 6 runs (128 to 196 atoms): 19 to 79 s each on one H200.", "RPBE stresses of the perfect crystal, for its lattice, in the DFT code (2 atoms): 7 s on 16 vCPUs (AMD EPYC).", "RPBE single point, with a search for lower electronic states, in the DFT code, 5 runs (128 to 196 atoms): 22 to 96 s each on one H200.", "RPBE single point, with a search for lower electronic states, in the DFT code (128 atoms): 23 s on one H100.", "r²SCAN relaxation, 7 runs (196 atoms): 256 to 570 s each on 16 vCPUs (AMD EPYC).", "r²SCAN single point, with a search for lower electronic states, in the DFT code (196 atoms): 1,295 s on 16 vCPUs (AMD EPYC).", "r²SCAN single point, with a search for lower electronic states, in the DFT code, 4 runs (196 atoms): 500 to 742 s each on 32 vCPUs (AMD EPYC).", "r²SCAN relaxation, 10 runs (196 atoms): 24 to 32 s each on one H200."]}